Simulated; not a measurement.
{"formula": "BiInTaO6", "space_group": "P4_2nm", "property": "surface energy and work function", "of": {"face": "(0 0 1)", "terminations": ["BiO2, with TaO2 at 1.62 Å beneath it as cut", "In, with 2 O at 0.19 Å beneath it as cut"]}, "method": {"name": "r²SCAN on a slab", "program": "dft", "known_error": "In our r²SCAN tests, work functions were 0.2 eV too low on average and up to 0.7 (37 faces of 16 crystals), and five elements' mean surface energies within 21% of measurement; compounds' are untested."}, "notes": ["The surface stress is rough: in our test on one face of a metal, it went from 0.8 to 1.9 N/m with the mesh and the thickness.", "The cut breaks 8.4 Bi–O (2.33 Å) and 8.4 In–O (2.17 Å) bonds per nm², for the two new faces together.", "The slab's two sides differ, so its energy and stress are their means, and any pair of numbers is in the order of the terminations.", "The slab is bare and stoichiometric. A learned potential (PET-OMat) chose its cut and starting positions, from which r²SCAN relaxed it, with its middle held. A reconstruction may have been missed, and no other thickness was tried.", "The values leave out spin–orbit coupling."], "caution": "The crystal's structure or ground state is in some doubt; see the notes after the results.", "values": {"mean_surface_energy_J_per_m2": 0.7, "work_function_eV": [5.25, 4.71], "mean_tensile_surface_stress_averaged_over_directions_N_per_m": 0.8, "outer_atoms_move_out_from_slab_middle_A": [{"Bi": -0.06, "O": -0.31}, {"In": -0.24}]}, "structure": {"cell": {"a": 4.886, "c": 9.988}, "sites": [["Bi", "2a", 0, 0, 0], ["In", "2a", 0, 0, 0.3275], ["Ta", "2a", 0, 0, 0.667], ["O", "4c", 0.1814, 0.1814, 0.5045], ["O", "4c", 0.1923, 0.1923, 0.8088], ["O", "4c", 0.2103, 0.2103, 0.1648]], "relaxed_in": "r²SCAN", "starting_structure": "a calculated one from the Alexandria database", "slab": {"atoms": 36, "thickness_A": 20.0, "surface_cell": {"a": 4.89, "b": 4.89, "gamma": 90.0}}}, "ground_state": {"method": "r²SCAN", "program": "dft", "energy_above_hull_meV_per_atom": 99, "magnetic_order": "none"}, "notes_on_the_results": {"notes": ["The remaining notes are on the crystal's structure and ground state.", "By the formula's charges, its Bi has a partly filled s shell, so in the real crystal those ions may split into two valences and open a gap. In our tests BaBiO₃, SrBiO₃ and BiO₂ were metals with one Bi site, but had gaps in lower forms with two."]}, "run_times": {"this_property": ["The learned potential PET-OMat, first guess at the structure, which DFT may not use (18 atoms): 6 s on 4 vCPUs (AMD EPYC).", "The learned potential PET-OMat, screening and relaxations of candidate slabs, 3 runs (at most 112 atoms): from 2.2 min (1 face) to 7.9 min (13 faces) on 16 vCPUs (AMD EPYC), summing to 12 min.", "r²SCAN relaxation in a fixed cell, 3 runs (cell with vacuum): from 50 s (54 atoms, 24 k-points, 8 steps) to 92 s (54 atoms, 32 k-points, 7 steps) on 16 vCPUs, summing to 3.3 min.", "r²SCAN single point, 6 runs: from 28 s (18 atoms, 1,008 k-points) to 2.5 min (54 atoms, 72 k-points, cell with vacuum) on 16 vCPUs, summing to 5.5 min.", "Together these used 5.7 vCPU-hours.", "These runs were for 3 cuts of its faces together."]}}